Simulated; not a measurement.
{"formula": "La3In2Sn", "space_group": "P-3m1", "property": "relaxed structure and formation energy", "method": {"name": "r²SCAN", "program": "dft", "known_error": "On alloys and other crystals with few anions or none in our tests, it missed measured formation enthalpies by 0.05 eV per atom and volumes by 1.5% on average. Its competing phases and elements may have used any of our builds. Put on one zero, their energies agreed within 0.13 meV per atom in nine of ten, but about one magnetic run in fifty ended in another state."}, "notes": ["A learned potential took the relaxation's first steps, and DFT finished it. No distortion of lower symmetry was looked for, except any that an order of spins or orbitals brings, so the crystal may be unstable against one.", "The values with spin–orbit coupling rest on a further run, with no atom moved. All the others leave it out.", "The hull is built from a list of measured and predicted phases of these elements, in the same method. Most of those were relaxed by a learned potential and then loosely by DFT, which in a few left the potential's cell as it was.", "The states at the Fermi level are averaged over about 0.1 eV.", "A label such as La1 counts that element's sites, in the structure's order.", "The formation energy is relative to double hcp La, tetragonal In and grey Sn.", "Our list of phases has no other structure of this formula, so none was compared.", "r²SCAN puts grey tin, the reference for Sn, about 0.1 eV per atom too far below white tin, the metal (against the real difference in Mehl et al., arXiv:2010.07168). So a metal's formation energy can be about 0.1 eV too high for each Sn atom, as our fit to measured intermetallics also finds, with a wide scatter. That changes its energy above the hull only where elemental Sn is a competing phase."], "values": {"formation_energy_eV_per_atom": -0.697, "energy_above_hull_meV_per_atom": 74, "cohesive_energy_eV_per_atom": 4.01, "band_gap_eV": 0.0, "states_at_fermi_level_per_eV_per_atom": 0.45, "unenhanced_sommerfeld_coefficient_mJ_per_K2_per_mol_of_atoms": 1.06, "density_g_per_cm3": 6.83, "volume_Å3_per_atom": 31.01, "magnetic_order": "none", "formation_energy_with_spin_orbit_eV_per_atom": -0.701, "band_gap_with_spin_orbit_eV": 0.0, "states_at_fermi_level_with_spin_orbit_per_eV_per_atom": 0.45, "dimensions_of_bonding": 3, "is_polar": false, "nearest_neighbours_Å": {"La–In": 3.36, "La–Sn": 3.36}, "neighbours": {"La1": "6 In at 3.36 Å and 2 Sn at 3.44 Å", "La2": "3 Sn at 3.36 Å, 5 In (2 at 3.44 and 3 at 3.57 Å) and 3 La at 3.75 Å", "In": "8 La (3 at 3.36, 2 at 3.44 and 3 at 3.57 Å)", "Sn": "8 La (6 at 3.36 and 2 at 3.44 Å) [cube]"}, "shortest_distances_of_other_pairs_Å": {"In–In": 3.75}, "lowest_mixture_of_other_formulas": [{"formula": "LaIn", "space_group": "I4/mmm", "share_of_atoms": 0.389, "formation_energy_eV_per_atom": -0.66, "structure_is_from": "our own calculations"}, {"formula": "La4Sn3", "space_group": "I-43d", "share_of_atoms": 0.389, "formation_energy_eV_per_atom": -0.931, "structure_is_by_analogy": true}, {"formula": "La3In5", "space_group": "Cmcm", "share_of_atoms": 0.222, "formation_energy_eV_per_atom": -0.686, "structure_is_by_analogy": true}], "energy_above_that_mixture_meV_per_atom": 74}, "structure": {"cell": {"a": 5.587, "c": 6.883}, "sites": [["La", "1a", 0, 0, 0], ["La", "2d", "1/3", "2/3", 0.3612], ["In", "2d", "1/3", "2/3", 0.8609], ["Sn", "1b", 0, 0, 0.5]], "relaxed_in": "r²SCAN", "before_relaxation": {"source": "a calculated one from the Alexandria database", "space_group": "P-3m1", "cell": {"a": 5.583, "c": 6.865}, "sites": [["La", "1a", 0, 0, 0], ["La", "2d", "1/3", "2/3", 0.3562], ["In", "2d", "1/3", "2/3", 0.857], ["Sn", "1b", 0, 0, 0.5]]}}, "notes_on_the_results": {"notes": ["No lower state came from starting with parallel spins."]}, "run_times": {"relaxation_and_ground_state": ["The learned potential PET-MAD, first guess at the structure, which DFT may not use (6 atoms): 13 s on 4 vCPUs (AMD EPYC).", "r²SCAN single point, 5 runs (6 atoms): from 8 s (240 k-points, light settings) to 15 s (525 k-points) on 4 vCPUs (AMD EPYC), summing to 63 s.", "r²SCAN relaxation (6 atoms, 288 k-points, 5 steps): 20 s on 4 vCPUs (AMD EPYC).", "r²SCAN single point with band energies (6 atoms, 288 k-points, bands at 131 k-points): 23 s on 4 vCPUs (AMD EPYC).", "r²SCAN single point with density of states (6 atoms, 135 k-points, 1,080-point k-mesh for the density of states): 18 s on 4 vCPUs (AMD EPYC).", "r²SCAN+SOC single point with density of states (6 atoms, 135 k-points, 1,080-point k-mesh for the density of states): 22 s on 16 vCPUs (AMD EPYC).", "Together these used 15 vCPU-minutes."]}}